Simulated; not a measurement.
{"material": "amorphous SiO₂/largely crystalline HfO₂ with an oxide layer of 50% Ca and 50% Sn", "family": "dipole layers between amorphous silica and largely crystalline hafnia", "design": {"dopant": "Sn", "codopant": "Ca", "share": 50}, "added_cations_1e14_per_cm2": {"Ca": 3.63, "Sn": 3.63}, "method": "Learned potentials made this structure. NEP89 quenched the two films, and PET-MAD relaxed them, and then, with every mass set to 25 u, melted the middle of the stack at 5000 K, held it at 3200 K for 4.5 ps, cooled it to 1400 K in 9 ps and then to 100 K, and relaxed it. r²SCAN at 500 eV (PAW, Γ point, dipole correction) then relaxed it for up to 12 steps, towards 0.12 eV/Å. Atoms tagged 0 stayed where the potentials put them, and those tagged 2 moved as one body. The undoped stacks' and crystalline oxides' values were calculated beforehand in the DFT code, with the same PAW files. A threshold shift is the vacuum step of a blank, which is the same stack with a layer of HfO₂, less this stack's.", "check_against_measurements": "This method missed its check: for six elements, differences between mean shifts were 0.32 V off, where 0.25 was allowed and predicting no change gives 0.44. That supports a large change's direction, and not its size. The other quantities are unchecked. No measured shift was compared for Ca. No measured shift was compared for Sn.", "limits": "There is no silicon channel, gate metal or fixed charge, and the layer was put at the interface by hand. The potentials have no explicit long-range electrostatics. PET-MAD's energies favour large dipoles more than r²SCAN's do, so it probably exaggerates differences between layers. The slab's free faces can set its gap. The melt's height is fixed by an assumed volume for each oxide, which the added thickness mostly repeats.", "note": "This is one small glass. Its step scatters from glass to glass by 0.6 to 1.2 V, depending on the layer, so only the mean of many is a prediction. A state's shares are as the DFT code divides it among the atoms, and another division would give other shares.", "zero_of_the_shifts": "The blank only adds HfO₂ to HfO₂, which should shift nothing, yet its vacuum step lies 0.26 ± 0.05 V from that of the stack with no layer, for an unknown cause. So the zero of these shifts is unsure by about that much, and those from the blank were mostly more negative than the measured ones.", "threshold_shift_of_all_cells_V": {"mean": -0.522, "standard_error": 0.074, "cells": 123, "mean_from_the_stack_with_no_layer": -0.273}, "r2SCAN": {"vacuum_step_hafnia_less_silica_eV": -0.623, "slab_gap_eV": 2.989, "highest_filled_state_shares": {"O": 0.96, "Si": 0.0, "Hf": 0.04, "Sn": 0.0, "Ca": 0.0}, "lowest_empty_state_shares": {"O": 0.56, "Si": 0.06, "Hf": 0.04, "Sn": 0.31, "Ca": 0.03}, "threshold_shift_V": -0.772, "largest_force_left_eV_per_angstrom": 0.113, "dopants": {"Ca": {"effective_coordination_number": 4.69, "oxygen_bond_angstrom": 2.4, "share_of_its_oxygens_on_Si": 0.47, "share_of_its_oxygens_on_Hf": 0.67}, "Sn": {"effective_coordination_number": 5.22, "oxygen_bond_angstrom": 2.053, "share_of_its_oxygens_on_Si": 0.35, "share_of_its_oxygens_on_Hf": 0.5}}, "Si_O_Si_bridges": 42, "oxygens_on_one_Si": 12, "O_O_bonds": 0}, "structure_from_the_learned_potentials": {"cell_angstrom": [10.5, 10.5, 29.0], "elements": "O O Si O Si O O O O O Si Si O O O O O O O Si O O Si O O O O O Si O O O O Si O Si O Si O O Si O O O Si O O O Si O Si Si Si Si Si O O O O O O O O O Si Si Si Si O Si O Si O O O Hf O O O O O O O Hf Hf O O O O O Hf Hf O O O O O O Hf Hf O O Hf O Hf O O Hf Hf O Hf Hf O O Hf O Hf O O Hf O O O O O O Hf O Hf O O Hf O O O Hf O Hf Hf O O Hf Hf O O Sn O O O O Ca Sn O Sn O Sn O O Ca O Ca O O Ca", "tags": "11101100100001111100010011001010101110101001101101000000001100000111111121221212111222211121221111211111122112211222122221212222112211121122211211111111111111111111", "positions_angstrom": [[0.69, 3.273, 12.2], [10.218, 4.79, 9.631], [2.21, 0.543, 9.526], [2.556, 7.418, 8.781], [0.2, 1.851, 11.519], [5.51, 1.999, 18.44], [2.048, 0.667, 7.954], [3.734, 3.728, 6.02], [1.689, 9.556, 9.908], [0.396, 8.59, 7.736], [4.088, 7.032, 8.431], [5.14, 9.681, 6.902], [4.251, 5.845, 7.343], [0.348, 0.701, 12.643], [3.345, 6.023, 11.9], [0.143, 5.842, 12.206], [0.233, 7.377, 10.06], [9.546, 7.879, 16.901], [7.866, 5.01, 7.632], [4.957, 4.532, 6.705], [5.914, 10.472, 8.103], [8.237, 0.004, 9.369], [1.022, 4.642, 8.594], [4.654, 8.32, 7.641], [6.447, 1.632, 10.452], [6.355, 9.029, 10.311], [7.579, 8.41, 7.932], [7.849, 2.363, 8.371], [6.643, 9.995, 14.415], [9.134, 9.117, 5.86], [6.916, 1.06, 14.723], [1.551, 3.405, 7.682], [7.133, 4.22, 10.02], [1.189, 8.236, 9.085], [4.945, 0.217, 11.919], [10.053, 6.05, 10.683], [4.863, 8.038, 12.116], [7.139, 3.821, 8.451], [5.023, 9.788, 14.547], [9.204, 5.132, 5.488], [3.837, 0.211, 15.241], [6.347, 9.361, 5.826], [3.873, 10.435, 6.229], [2.207, 4.639, 9.785], [5.797, 9.33, 11.801], [7.524, 7.031, 5.745], [6.014, 5.643, 11.905], [1.308, 1.608, 10.344], [2.306, 0.413, 6.37], [2.528, 0.288, 14.243], [7.704, 5.474, 6.083], [7.001, 9.549, 8.926], [0.225, 5.644, 5.876], [2.143, 3.384, 6.14], [7.676, 8.526, 6.307], [5.615, 3.677, 7.922], [6.231, 4.824, 5.676], [2.024, 1.841, 5.637], [4.888, 6.669, 9.779], [9.2, 1.912, 10.826], [0.423, 7.21, 5.42], [0.58, 5.734, 7.47], [1.295, 9.807, 5.705], [1.266, 4.502, 5.312], [0.193, 8.676, 6.145], [4.77, 6.573, 11.392], [7.45, 5.077, 11.351], [7.972, 1.54, 9.802], [8.449, 6.294, 10.92], [4.857, 1.439, 10.825], [4.278, 2.79, 11.527], [1.032, 10.242, 13.794], [9.126, 6.932, 21.854], [6.688, 6.977, 17.126], [7.376, 9.685, 23.627], [5.629, 8.396, 23.248], [3.867, 0.44, 19.987], [2.131, 4.412, 21.664], [4.08, 5.485, 19.902], [3.88, 2.002, 23.686], [3.636, 6.629, 15.952], [0.913, 1.277, 17.329], [3.782, 0.89, 9.755], [9.132, 3.154, 23.252], [0.378, 0.568, 22.153], [5.634, 4.404, 21.667], [0.382, 2.002, 23.681], [9.091, 5.144, 17.489], [10.108, 3.065, 18.952], [7.593, 9.045, 15.319], [9.127, 8.397, 23.246], [8.946, 1.327, 19.281], [3.874, 9.686, 23.622], [7.378, 7.245, 23.674], [3.492, 9.967, 16.616], [9.711, 3.269, 15.042], [4.443, 1.711, 15.541], [1.379, 8.097, 16.181], [7.378, 5.813, 22.148], [7.743, 8.786, 17.37], [7.281, 0.516, 20.057], [6.309, 3.714, 15.678], [5.607, 10.127, 19.323], [5.935, 4.793, 18.096], [0.459, 6.318, 16.82], [3.875, 7.247, 23.674], [3.878, 4.442, 23.619], [2.169, 4.801, 19.396], [0.356, 9.738, 17.008], [0.374, 9.688, 23.618], [3.876, 5.815, 22.148], [7.402, 5.276, 16.327], [7.336, 5.777, 20.035], [7.382, 2.0, 23.689], [3.879, 0.568, 22.16], [0.38, 4.443, 23.615], [5.8, 6.72, 19.013], [5.632, 9.655, 21.669], [2.129, 6.935, 21.85], [5.632, 3.15, 23.254], [2.131, 1.682, 21.865], [8.36, 5.916, 14.732], [5.628, 6.929, 21.857], [0.306, 0.805, 20.049], [2.126, 9.658, 21.664], [9.13, 4.407, 21.664], [2.131, 3.154, 23.25], [5.631, 1.679, 21.872], [2.067, 0.96, 19.152], [6.925, 8.438, 19.221], [9.129, 1.683, 21.868], [7.38, 0.566, 22.161], [8.378, 2.077, 17.3], [1.781, 9.531, 18.412], [9.161, 10.139, 18.086], [2.127, 8.399, 23.243], [7.66, 3.11, 19.793], [5.741, 3.559, 19.612], [0.377, 5.817, 22.142], [7.383, 4.441, 23.622], [9.122, 9.658, 21.667], [9.029, 4.654, 19.573], [6.443, 1.824, 16.594], [0.379, 7.247, 23.67], [6.379, 10.336, 17.399], [9.759, 4.709, 13.682], [0.325, 5.505, 19.994], [2.023, 6.504, 18.188], [1.265, 4.355, 17.146], [7.007, 9.483, 12.882], [9.499, 8.043, 14.32], [3.1, 8.078, 17.299], [3.22, 4.074, 13.694], [10.305, 2.93, 16.889], [8.132, 4.184, 12.521], [2.598, 4.11, 11.753], [1.03, 8.711, 13.321], [4.484, 8.276, 18.754], [5.355, 2.924, 13.659], [2.715, 2.937, 19.073], [3.348, 4.359, 15.894], [0.009, 10.258, 15.085], [0.536, 5.926, 14.863], [2.415, 7.044, 13.918]]}, "structure_after_r2SCAN": {"cell_angstrom": [10.5, 10.5, 29.0], "elements": "O O Si O Si O O O O O Si Si O O O O O O O Si O O Si O O O O O Si O O O O Si O Si O Si O O Si O O O Si O O O Si O Si Si Si Si Si O O O O O O O O O Si Si Si Si O Si O Si O O O Hf O O O O O O O Hf Hf O O O O O Hf Hf O O O O O O Hf Hf O O Hf O Hf O O Hf Hf O Hf Hf O O Hf O Hf O O Hf O O O O O O Hf O Hf O O Hf O O O Hf O Hf Hf O O Hf Hf O O Sn O O O O Ca Sn O Sn O Sn O O Ca O Ca O O Ca", "tags": "11101100100001111100010011001010101110101001101101000000001100000111111121221212111222211121221111211111122112211222122221212222112211121122211211111111111111111111", "positions_angstrom": [[0.656, 3.272, 12.136], [10.185, 4.76, 9.585], [2.202, 0.528, 9.517], [2.556, 7.418, 8.781], [0.185, 1.871, 11.424], [5.224, 1.987, 18.08], [2.048, 0.667, 7.954], [3.734, 3.728, 6.02], [1.654, 9.559, 9.916], [0.396, 8.59, 7.736], [4.088, 7.032, 8.431], [5.14, 9.681, 6.902], [4.251, 5.845, 7.343], [0.291, 0.654, 12.454], [3.302, 5.984, 11.86], [0.081, 5.822, 12.111], [0.198, 7.36, 10.0], [9.365, 7.836, 16.761], [7.866, 5.01, 7.632], [4.957, 4.532, 6.705], [5.914, 10.472, 8.103], [8.232, -0.01, 9.39], [1.022, 4.642, 8.594], [4.654, 8.32, 7.641], [6.437, 1.626, 10.421], [6.276, 8.994, 10.241], [7.579, 8.41, 7.932], [7.849, 2.363, 8.371], [6.571, 9.939, 14.245], [9.134, 9.117, 5.86], [6.814, 1.013, 14.476], [1.551, 3.405, 7.682], [7.042, 4.24, 9.995], [1.189, 8.236, 9.085], [4.925, 0.235, 11.865], [9.999, 6.042, 10.605], [4.747, 8.047, 12.034], [7.139, 3.821, 8.451], [4.959, 9.681, 14.375], [9.204, 5.132, 5.488], [3.738, 0.109, 14.999], [6.347, 9.361, 5.826], [3.873, 10.435, 6.229], [2.189, 4.665, 9.768], [5.71, 9.309, 11.716], [7.524, 7.031, 5.745], [5.984, 5.677, 11.909], [1.339, 1.656, 10.284], [2.306, 0.413, 6.37], [2.449, 0.113, 13.98], [7.704, 5.474, 6.083], [7.001, 9.549, 8.926], [0.225, 5.644, 5.876], [2.143, 3.384, 6.14], [7.676, 8.526, 6.307], [5.615, 3.677, 7.922], [6.231, 4.824, 5.676], [2.024, 1.841, 5.637], [4.881, 6.628, 9.763], [9.193, 1.959, 10.753], [0.423, 7.21, 5.42], [0.58, 5.734, 7.47], [1.295, 9.807, 5.705], [1.266, 4.502, 5.312], [0.193, 8.676, 6.145], [4.716, 6.558, 11.371], [7.391, 5.098, 11.304], [7.962, 1.534, 9.783], [8.396, 6.302, 10.849], [4.841, 1.421, 10.732], [4.232, 2.789, 11.35], [0.925, 10.139, 13.56], [8.811, 6.908, 21.477], [6.47, 6.964, 16.832], [7.061, 9.661, 23.25], [5.314, 8.372, 22.871], [3.602, 0.421, 19.644], [1.816, 4.388, 21.287], [3.801, 5.438, 19.544], [3.565, 1.978, 23.309], [3.485, 6.609, 15.775], [0.72, 1.244, 17.028], [3.789, 0.791, 9.696], [8.818, 3.13, 22.875], [0.063, 0.544, 21.776], [5.319, 4.38, 21.29], [0.067, 1.978, 23.304], [8.839, 5.061, 17.138], [9.872, 3.039, 18.692], [7.531, 8.998, 15.132], [8.812, 8.373, 22.869], [8.669, 1.31, 18.988], [3.558, 9.662, 23.245], [7.062, 7.221, 23.297], [3.351, 9.919, 16.388], [9.679, 3.133, 14.761], [4.324, 1.611, 15.256], [1.166, 8.05, 15.901], [7.063, 5.789, 21.771], [7.552, 8.744, 17.173], [6.983, 0.502, 19.701], [6.141, 3.664, 15.392], [5.325, 10.076, 18.995], [5.55, 4.771, 17.693], [0.238, 6.291, 16.636], [3.56, 7.223, 23.297], [3.563, 4.418, 23.243], [1.869, 4.75, 19.075], [0.12, 9.696, 16.742], [0.059, 9.664, 23.241], [3.562, 5.792, 21.771], [7.161, 5.28, 16.006], [7.013, 5.721, 19.647], [7.067, 1.976, 23.312], [3.564, 0.544, 21.783], [0.065, 4.419, 23.238], [5.493, 6.683, 18.662], [5.317, 9.631, 21.292], [1.814, 6.911, 21.473], [5.318, 3.127, 22.877], [1.816, 1.659, 21.489], [8.205, 5.889, 14.465], [5.313, 6.905, 21.48], [0.027, 0.771, 19.701], [1.811, 9.634, 21.287], [8.815, 4.384, 21.287], [1.816, 3.13, 22.873], [5.316, 1.655, 21.496], [1.812, 0.948, 18.855], [6.644, 8.388, 18.956], [8.814, 1.659, 21.491], [7.065, 0.542, 21.784], [8.183, 2.06, 17.012], [1.556, 9.51, 18.12], [8.931, 10.146, 17.798], [1.812, 8.375, 22.866], [7.334, 3.099, 19.408], [5.399, 3.552, 19.246], [0.062, 5.794, 21.765], [7.068, 4.417, 23.245], [8.807, 9.634, 21.29], [8.724, 4.619, 19.222], [6.264, 1.77, 16.336], [0.064, 7.223, 23.293], [6.183, 10.289, 17.102], [9.68, 4.65, 13.526], [0.006, 5.508, 19.611], [1.789, 6.517, 17.958], [1.061, 4.331, 16.962], [6.969, 9.406, 12.732], [9.345, 7.98, 14.031], [2.851, 8.067, 17.057], [3.183, 3.967, 13.589], [10.117, 2.901, 16.647], [8.078, 4.128, 12.392], [2.567, 4.069, 11.689], [0.869, 8.623, 13.056], [4.211, 8.259, 18.51], [5.305, 2.823, 13.449], [2.536, 2.91, 18.772], [3.363, 4.323, 15.788], [-0.129, 10.178, 14.817], [0.371, 5.875, 14.697], [2.245, 7.006, 13.78]]}, "run_times": ["melt and quench of 2 cells with the learned potential PET-MAD, 64 runs (164 atoms): 2,916 to 5,098 s each on 4 vCPUs (AMD EPYC, Intel Xeon).", "r²SCAN relaxation, 128 runs (164 atoms): 119 to 1,020 s each on 16 vCPUs (AMD EPYC, Intel Xeon).", "HSE06 single point, 2 runs (164 atoms): 821 to 843 s each on 16 vCPUs (Intel Xeon)."]}